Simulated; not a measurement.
{"formula": "MnSO4·4H2O", "space_group": "P2_1/c", "property": "band gap", "method": {"name": "HSE06, without phonons or spin–orbit coupling", "program": "dft"}, "notes": ["Excitations within a partly filled d shell can absorb light far below this gap.", "Coordinates of k are in the reciprocal axes of the conventional cell.", "The remaining notes are on the crystal's structure and ground state.", "r²SCAN+U+rVV10 can choose the wrong magnetic order, or give one to a crystal that really has none."], "caution": "The crystal's structure or ground state is in some doubt; see the notes after the results.", "structure": {"cell": {"a": 5.823, "b": 13.711, "c": 9.819, "beta": 125.92}, "sites": [["Mn", "4e", 0.1517, 0.103, 0.2161], ["H", "4e", -0.0429, 0.235, 0.7845], ["H", "4e", 0.0979, 0.0872, 0.4792], ["H", "4e", 0.1311, 0.1902, 0.7235], ["H", "4e", 0.1346, 0.5197, 0.1674], ["H", "4e", 0.4202, 0.1034, 0.0499], ["H", "4e", 0.3577, 0.597, 0.9399], ["H", "4e", 0.33, 0.6833, 0.0348], ["H", "4e", 0.4791, 0.1976, 0.1549], ["S", "4e", 0.3833, 0.6094, 0.6779], ["O", "4e", 0.0171, 0.5774, 0.1422], ["O", "4e", 0.0241, 0.2479, 0.7156], ["O", "4e", 0.2464, 0.5523, 0.7411], ["O", "4e", 0.2788, 0.5743, 0.5079], ["O", "4e", 0.3187, 0.7136, 0.675], ["O", "4e", 0.3039, 0.0943, 0.7077], ["O", "4e", 0.3342, 0.1488, 0.0835], ["O", "4e", 0.4285, 0.6224, 0.0512]], "relaxed_in": "r²SCAN+U+rVV10 (U = 1.7 eV on Mn)", "starting_structure": "a measured one from the Crystallography Open Database"}, "values": {"band_gap_eV": 5.55, "gap_type": "direct", "valence_top_at": "Γ", "conduction_bottom_at": "Γ", "least_direct_gap_eV": 5.55, "sizes_of_the_largest_moments_within_atomic_spheres_μB": {"Mn": 4.29}}, "ground_state": {"method": "r²SCAN+U+rVV10", "program": "dft", "energy_above_hull_meV_per_atom": 1, "band_gap_eV": 4.31, "magnetic_order": "antiferromagnetic", "kind_of_order_is_decided_in_this_method": false}, "notes_on_the_results": {"notes": ["The valence bands are as high at the zone-boundary point k = (0, 0.5, 0), to within 0.01 eV.", "The remaining notes are on the crystal's structure and ground state.", "The magnetic order is undecided, since the lowest states are too close to rank with confidence.", "The gap depends on the order: in r²SCAN+U+rVV10 and on the same k-points, another state, with a net moment of 2.5 μB per formula unit, has a gap that is 0.09 eV narrower."], "on_the_method": {"known_error": "We have no test on such salts of divalent manganese, and in our tests on ten ionic halides without moments, to which it gave 4 to 6 eV, HSE06 was 1.1 to 2.6 eV narrower than the measured band gap."}}, "run_times": {"this_property": ["HSE06 single point with band energies (72 atoms, 12 k-points, bands at 6 k-points, spin-polarised): 2.2 min on 32 vCPUs (Intel Xeon)."]}}